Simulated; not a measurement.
{"formula": "Ti5TaAl2", "space_group": "Pbam", "property": "Bader charges", "method": {"name": "r²SCAN, with Bader's analysis of the density", "program": "our DFT code", "known_error": "In our tests on over 100 crystals, our DFT code's and VASP's mean charges of an element differed by 0.01 e in the median, and by about 0.3 e at most, in perchlorates, where our DFT code's match a calculation with all the electrons."}, "notes": ["Sites are numbered by element in the order of the structure's list, and are given only where an element's atoms differ by 0.05 e or more.", "A Bader charge is not an oxidation state: in a salt it's usually smaller, and in an alloy it also counts how the atoms share the space.", "Our own script averages the atoms' charges, and gives any maximum of the density on a bond between two like atoms of a non-metal or metalloid to those atoms.", "Electrons between the atoms, as in an electride, count as an atom's unless the density has a maximum there.", "The values leave out spin–orbit coupling."], "caution": "The crystal's structure or ground state is in some doubt; see the notes after the results.", "structure": {"cell": {"a": 5.733, "b": 11.464, "c": 4.052}, "sites": [["Ti", "2a", 0, 0, 0], ["Ti", "4g", 0.0071, 0.2494, 0], ["Ti", "4h", 0.2438, 0.6249, 0.5], ["Ta", "2c", 0, 0.5, 0], ["Al", "4h", 0.2446, 0.8748, 0.5]], "relaxed_in": "r²SCAN", "starting_structure": "a calculated one from the Alexandria database"}, "values": {"mean_charges_e": {"Ti": 0.63, "Ta": -1.21, "Al": -0.97}, "charges_of_unlike_sites_e": {"Ti1": 0.65, "Ti2": 0.57, "Ti3": 0.68}, "mean_basin_volumes_Å3": {"Ti": 13.6, "Ta": 24.7, "Al": 20.1}}, "ground_state": {"method": "r²SCAN", "program": "our DFT code", "energy_above_hull_meV_per_atom": 39, "magnetic_order": "antiferromagnetic", "kind_of_order_is_decided_in_this_method": false}, "notes_on_the_results": {"notes": ["The remaining notes are on the crystal's structure and ground state.", "The magnetic order is undecided, since the lowest states are too close to rank with confidence. Only some starts reach its moments, and DFT often gives such a metal moments that the real one lacks, so this one's may not be real."]}, "run_times": {"this_property": ["Our DFT code, r²SCAN single point with Bader charges (32 atoms, 180 k-points, spin-polarised): 2.3 min on 16 vCPUs (AMD EPYC)."]}}